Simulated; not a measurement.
{"formula": "WMoTe3Se", "space_group": "P3m1", "property": "effective masses", "method": {"name": "r²SCAN+rVV10 without spin–orbit coupling or phonons, as the bare bands' conductivity masses, averaged over each edge's carriers at 300 K", "program": "The DFT code and BoltzTraP2 26.3.1"}, "notes": ["A carrier's mass is the harmonic mean over directions.", "The distance to the next band is the least at one k-point, among the states within 0.1 eV of the edge.", "Spin–orbit coupling on its heavy atoms can change the masses markedly.", "Values are capped at 50 mₑ. A heavier mass is only rough, and the interpolation's noise can make it far too light.", "The remaining notes are on the crystal's structure and ground state.", "The ground state's two gaps alone don't show whether spin–orbit coupling has inverted the bands.", "With spin–orbit coupling a gap in r²SCAN+rVV10 is usually too narrow, unless the bands are inverted, so it needn't be nearer the real one than the gap without."], "caution": "Some of these results are doubtful; see the notes after them.", "values": {"electron_mass_mₑ": 0.46, "electron_masses_by_direction_mₑ": {"in the ab plane": 0.31, "along c": "over 50"}, "electron_density_of_states_mass_mₑ": 0.94, "effective_density_of_conduction_states_at_300_K_per_cm3": 2.3e+19, "conduction_bottom_at": "K", "distance_to_the_next_conduction_band_eV": 0.71, "hole_mass_mₑ": 0.83, "hole_masses_by_direction_mₑ": {"in the ab plane": 0.55, "along c": "over 50"}, "hole_density_of_states_mass_mₑ": 1.3, "effective_density_of_valence_states_at_300_K_per_cm3": 3.8e+19, "valence_top_at": "K", "distance_to_the_next_valence_band_eV": 0.1}, "structure": {"cell": {"a": 3.474, "c": 27.92}, "sites": [["W", "1a", 0, 0, 0], ["W", "1b", "1/3", "2/3", 0.2434], ["Mo", "1a", 0, 0, 0.5001], ["Mo", "1b", "1/3", "2/3", 0.7566], ["Te", "1a", 0, 0, 0.1781], ["Te", "1a", 0, 0, 0.3088], ["Te", "1a", 0, 0, 0.6914], ["Te", "1a", 0, 0, 0.8217], ["Te", "1b", "1/3", "2/3", 0.4349], ["Te", "1b", "1/3", "2/3", 0.5653], ["Se", "1b", "1/3", "2/3", 0.0576], ["Se", "1b", "1/3", "2/3", 0.9424]], "relaxed_in": "r²SCAN+rVV10", "starting_structure": "a calculated one from the Alexandria database"}, "ground_state": {"method": "r²SCAN+rVV10", "program": "dft", "energy_above_hull_meV_per_atom": 34, "magnetic_order": "none"}, "notes_on_the_results": {"notes": ["Electrons, whose edge lies at K: 0.31 mₑ in the ab plane and over 100000 along c, with a harmonic mean of 0.46. Their density-of-states mass, with all bands and valleys, is 0.94 mₑ. At the edge's own wavevector, the next band lies 0.78 eV higher. Among the states within 0.1 eV of the edge, that vertical distance falls to about 0.71 eV.", "Holes, whose edge lies at K: 0.55 mₑ in the ab plane and 100 along c, with a harmonic mean of 0.83. Their density-of-states mass, with all bands and valleys, is 1.31 mₑ. At the edge's own wavevector, the next band lies 0.14 eV lower. Among the states within 0.1 eV of the edge, that vertical distance falls to about 0.10 eV.", "Spin–orbit coupling may invert these bands, which would make these masses false.", "The remaining notes are on the crystal's structure and ground state.", "In r²SCAN+rVV10, a gap as narrow as this crystal's is often half the real one, or less."], "on_the_method": {"known_error": "Spin–orbit coupling takes much of this crystal's gap, so these masses can be far off, which our tests don't cover."}}, "run_times": {"this_property": ["r²SCAN+rVV10 single point with band energies, 5 runs (12 atoms, 144 k-points): from 13 s (bands at 55 k-points) to 63 s (bands at 320 k-points) on 16 vCPUs (AMD EPYC), summing to 2.5 min.", "r²SCAN+rVV10 single point with band energies (12 atoms, 144 k-points, bands at 1 k-point): 24 s on 4 vCPUs (AMD EPYC).", "BoltzTraP2, band interpolation and Boltzmann transport (12 atoms, 4 bands, 123 irreducible k-points): 3 s on 4 vCPUs (Intel Xeon).", "Together these used 42 vCPU-minutes."]}}